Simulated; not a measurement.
{"material": "La₃In on Ga₂AsSb(110)", "family": "metallic compounds on III–V and II–VI semiconductors", "design": {"semiconductor": "Ga2AsSb", "face": "(110)", "contact": "La3In"}, "name": "La₃In on Ga₂AsSb(110)", "semiconductor": "Ga2AsSb", "semiconductor_face": "(110)", "contact": "La3In", "contact_structure": "relaxed from COD 1538828", "contact_space_group": "Pm-3m", "spin": "none, so any magnetic order is left out", "terminating_element": null, "segregated_element": null, "method": "Periodic cells of alternating semiconductor and contact, each with two interfaces and its own orientation of the contact, which takes the strain. The learned potential PET-MAD chose each cell's endings and arrangement. Our DFT code then relaxed all but the semiconductor's middle in r²SCAN (PAW, 480 eV). A barrier joins r²SCAN's Fermi level to the bulk's HSE06 band edges through the electrostatic potential in that middle, with spin–orbit coupling in the valence edge. It and the interface energy are means of the cell's two interfaces. The interface energy is against the bulk semiconductor and the strained contact, whose strain energy is the learned potential's, at the chemical potentials given, which are in the middle of any range that is left free, and against the pure element for any added atoms. That with no reservoir has each cell at the potentials that favour it least, of those that the two crystals allow with the difference between the two mixed elements held as given. A relaxation has settled once its forces are under 0.12 eV/Å and the next step promises under 0.03 eV, or once they are under 0.35 eV/Å and two steps have gained under 0.03 eV.", "check_against_measurements": {"summary": "This method failed its comparison with measurements on such contacts. Against 47 published barriers of cleanly laid contacts on III–V crystals, nearly all pure metals and two on an antimony-covered face, it was 0.30 eV off (root mean square), and 0.19 eV too low on average. The difference between two contacts on one crystal was 0.22 eV off, which is worse than the 0.17 eV of predicting none, though the difference between two semiconductors under one metal did beat that. These compounds, the ordered alloys and interface energies are unchecked. So these values are this method's, and aren't known to be a real contact's.", "properties": {}}, "notes": ["arsenic's chemical potential is against its layers as r²SCAN relaxed them, which lie much further apart than in grey arsenic", "every interface is clean and at 0 K; the search lets the outer 3 to 4 Å of each crystal mix, which for a reactive metal can take up most or all of the contact, as that may be only 11 Å thick", "the search is short and can miss the lowest arrangement, and the barriers have no image lowering or band bending", "the k-mesh is shifted to leave out the zone's centre, so states at a band's very edge aren't sampled; a negative barrier means that the Fermi level lies in the band, and its size is rough", "VASP supplied the band edges' small steps from the k-mesh to the true extrema, and the spin–orbit shift", "the two mixed elements' chemical potentials differ as the energies of formation of GaAs and GaSb do, or as nearly as the contact allows", "Ga₂AsSb is an ordered crystal, which stands for the alloy with equal parts", "a parent compound's calculated gap is 0.2 to 0.4 eV too narrow, so this crystal's is probably narrower than the real alloy's"], "caution": "Some of these results are doubtful; see the notes after them.", "electron_barrier_eV": -0.1, "hole_barrier_eV": 0.51, "hse06_band_gap_eV": 0.41, "interface_energy_J_per_m2": -2.04, "interface_energy_with_no_reservoir_J_per_m2": -1.84, "values_are": "means over the cells", "cells_without_a_result": 0, "barrier_standard_error_eV": 0.19, "barrier_standard_error_is": "from the difference between a cell's two interfaces", "chemical_potentials_against_the_elements_eV": {"Ga": -0.2, "As": -0.63, "Sb": -0.2, "La": -0.26, "In": -0.79}, "cells": [{"contact_face": "(110)", "contact_strains_percent": [0.8, 0.8], "area_angstrom2": 74.0, "formula": "As23Ga38In8La29Sb18", "electron_barrier_eV": -0.1, "hole_barrier_eV": 0.51, "interface_energy_J_per_m2": -2.04, "rough_electron_barriers_at_the_semiconductors_upper_and_lower_faces_from_the_field_in_its_middle_eV": [0.09, -0.29], "k_mesh": [4, 4, 1], "largest_force_eV_per_angstrom": 0.091, "relaxation_settled": true, "thickest_mixed_layer_angstrom": 6.1, "contact_atoms": 37, "contact_atoms_over_3.6_angstrom_from_the_semiconductors": 12, "structure_from_the_learned_potential": {"lattice_angstrom": [[4.176, 5.905, 0.0], [-8.351, 5.905, 0.0], [0.832, -3.183, 43.16]], "species": ["In", "In", "As", "La", "La", "Ga", "As", "Ga", "La", "La", "Sb", "Ga", "As", "Sb", "La", "Ga", "Sb", "Ga", "La", "La", "As", "Ga", "Ga", "As", "As", "Ga", "Ga", "Ga", "Ga", "Sb", "Sb", "Sb", "As", "Ga", "As", "Ga", "As", "Ga", "Ga", "Sb", "Ga", "Sb", "Ga", "Sb", "As", "Ga", "As", "Ga", "As", "Ga", "Ga", "Sb", "Ga", "Sb", "Ga", "Sb", "As", "Ga", "As", "Ga", "As", "Ga", "Ga", "Sb", "Ga", "Sb", "Ga", "Sb", "As", "As", "As", "Ga", "Ga", "Ga", "Sb", "Ga", "Ga", "Sb", "Ga", "Sb", "Ga", "As", "La", "La", "La", "La", "As", "Ga", "As", "Ga", "As", "La", "As", "La", "In", "In", "La", "La", "La", "La", "In", "In", "La", "La", "La", "La", "La", "La", "In", "In", "La", "La", "La", "La", "La", "La"], "cartesian_positions_angstrom": [[-3.649, 2.68, -17.638], [-7.683, 5.651, -17.387], [-3.127, 6.991, -16.4], [-1.333, 4.593, -16.334], [-5.74, 8.598, -16.166], [-1.464, 1.486, -16.149], [1.469, 5.308, -15.478], [-2.432, 9.592, -15.863], [-4.594, 5.596, -14.188], [-0.518, 7.583, -14.526], [-7.38, 7.174, -13.458], [-1.504, 2.48, -13.696], [-1.623, 4.967, -13.359], [-3.714, 8.74, -13.302], [1.375, 4.445, -12.591], [-5.39, 3.532, -11.927], [1.152, 7.469, -11.571], [-5.335, 7.227, -11.567], [-2.24, 6.386, -10.865], [-0.014, 1.364, -10.344], [-0.113, 4.38, -9.576], [-1.977, 9.206, -9.532], [-5.87, 8.842, -9.656], [-4.096, 10.425, -9.311], [-4.188, 4.743, -9.206], [-2.371, 3.176, -9.378], [-0.009, 5.682, -7.395], [-4.137, 5.948, -7.13], [-4.172, 11.708, -7.221], [-2.001, 7.448, -7.424], [-6.275, 7.452, -7.37], [2.042, 7.342, -7.361], [-4.176, 4.429, -5.22], [-2.088, 8.96, -5.22], [-4.176, 10.334, -5.22], [2.088, 3.055, -5.22], [0.0, 4.429, -5.22], [-2.088, 3.055, -5.22], [-4.176, 5.803, -3.132], [-2.088, 7.381, -3.132], [-4.176, 11.708, -3.132], [-6.264, 7.381, -3.132], [0.0, 5.803, -3.132], [2.088, 7.381, -3.132], [-4.176, 4.429, -1.044], [-2.088, 8.96, -1.044], [-4.176, 10.334, -1.044], [2.088, 3.055, -1.044], [0.0, 4.429, -1.044], [-2.088, 3.055, -1.044], [-4.176, 5.803, 1.044], [-2.088, 7.381, 1.044], [-4.176, 11.708, 1.044], [-6.264, 7.381, 1.044], [0.0, 5.803, 1.044], [2.088, 7.381, 1.044], [-4.176, 4.429, 3.132], [-2.088, 8.96, 3.132], [-4.176, 10.334, 3.132], [2.088, 3.055, 3.132], [0.0, 4.429, 3.132], [-2.088, 3.055, 3.132], [-4.176, 5.803, 5.22], [-2.088, 7.381, 5.22], [-4.176, 11.708, 5.22], [-6.264, 7.381, 5.22], [0.0, 5.803, 5.22], [2.088, 7.381, 5.22], [-4.138, 4.47, 7.266], [-4.229, 10.311, 7.31], [0.006, 4.445, 7.319], [-2.074, 3.124, 7.229], [-2.08, 8.986, 7.329], [-6.282, 8.9, 7.352], [2.076, 7.514, 9.352], [0.073, 5.81, 9.415], [-3.998, 5.634, 9.469], [-6.353, 7.125, 9.427], [-4.284, 11.378, 9.569], [-2.027, 7.783, 9.731], [-3.704, 3.206, 10.913], [0.624, 4.496, 11.513], [-5.124, 9.03, 11.601], [-6.081, 4.876, 11.8], [-0.686, 1.753, 12.229], [-1.873, 5.806, 12.244], [-4.41, 6.68, 13.327], [-0.046, 9.062, 13.628], [-4.169, 11.032, 13.852], [-6.449, 7.682, 14.349], [-1.85, 3.558, 14.453], [1.303, 4.74, 14.608], [-0.67, 6.901, 14.742], [-3.087, 8.523, 15.164], [-4.992, 5.338, 15.715], [-0.478, 1.839, 15.893], [-1.574, 5.274, 17.05], [-6.013, 8.102, 17.65], [0.629, 8.33, 16.941], [-4.037, 10.814, 17.134], [-2.687, 8.157, 18.787], [1.367, 5.266, 18.804], [-4.911, 5.344, 19.021], [-0.492, 2.147, 19.275], [0.271, 8.069, 20.656], [-3.528, 11.431, 20.713], [-1.977, 4.921, 20.632], [-5.526, 8.476, 21.12], [-4.773, 5.305, 22.666], [-0.615, 2.291, 22.703], [-2.564, 8.076, 22.225], [1.294, 5.47, 22.179], [-1.644, 5.193, 24.298], [-5.984, 8.197, 24.576], [0.443, 8.461, 24.49], [-3.762, 10.959, 24.033]]}, "structure_relaxed_in_r2scan": {"lattice_angstrom": [[4.176, 5.905, 0.0], [-8.351, 5.905, 0.0], [0.763, -3.111, 43.398]], "species": ["In", "In", "As", "La", "La", "Ga", "As", "Ga", "La", "La", "Sb", "Ga", "As", "Sb", "La", "Ga", "Sb", "Ga", "La", "La", "As", "Ga", "Ga", "As", "As", "Ga", "Ga", "Ga", "Ga", "Sb", "Sb", "Sb", "As", "Ga", "As", "Ga", "As", "Ga", "Ga", "Sb", "Ga", "Sb", "Ga", "Sb", "As", "Ga", "As", "Ga", "As", "Ga", "Ga", "Sb", "Ga", "Sb", "Ga", "Sb", "As", "Ga", "As", "Ga", "As", "Ga", "Ga", "Sb", "Ga", "Sb", "Ga", "Sb", "As", "As", "As", "Ga", "Ga", "Ga", "Sb", "Ga", "Ga", "Sb", "Ga", "Sb", "Ga", "As", "La", "La", "La", "La", "As", "Ga", "As", "Ga", "As", "La", "As", "La", "In", "In", "La", "La", "La", "La", "In", "In", "La", "La", "La", "La", "La", "La", "In", "In", "La", "La", "La", "La", "La", "La"], "cartesian_positions_angstrom": [[-3.59, 2.599, -17.593], [-7.595, 5.566, -17.398], [-3.147, 6.95, -16.459], [-1.292, 4.59, -16.383], [-5.827, 8.514, -16.17], [-1.346, 1.48, -16.105], [1.541, 5.326, -15.453], [-2.564, 9.512, -15.764], [-4.614, 5.529, -14.28], [-0.491, 7.555, -14.544], [-7.427, 7.188, -13.465], [-1.516, 2.524, -13.699], [-1.584, 4.975, -13.395], [-3.77, 8.64, -13.24], [1.545, 4.448, -12.56], [-5.486, 3.556, -11.965], [1.108, 7.542, -11.562], [-5.409, 7.088, -11.501], [-2.233, 6.371, -10.89], [-0.023, 1.335, -10.394], [-0.131, 4.372, -9.572], [-1.952, 9.199, -9.53], [-5.891, 8.797, -9.609], [-4.101, 10.394, -9.347], [-4.185, 4.765, -9.225], [-2.378, 3.182, -9.336], [-0.031, 5.674, -7.404], [-4.13, 5.944, -7.138], [-4.179, 11.667, -7.256], [-2.007, 7.465, -7.403], [-6.285, 7.427, -7.344], [2.044, 7.326, -7.351], [-4.176, 4.429, -5.22], [-2.088, 8.96, -5.22], [-4.176, 10.334, -5.22], [2.088, 3.055, -5.22], [0.0, 4.429, -5.22], [-2.088, 3.055, -5.22], [-4.176, 5.803, -3.132], [-2.088, 7.381, -3.132], [-4.176, 11.708, -3.132], [-6.264, 7.381, -3.132], [0.0, 5.803, -3.132], [2.088, 7.381, -3.132], [-4.176, 4.429, -1.044], [-2.088, 8.96, -1.044], [-4.176, 10.334, -1.044], [2.088, 3.055, -1.044], [0.0, 4.429, -1.044], [-2.088, 3.055, -1.044], [-4.176, 5.803, 1.044], [-2.088, 7.381, 1.044], [-4.176, 11.708, 1.044], [-6.264, 7.381, 1.044], [0.0, 5.803, 1.044], [2.088, 7.381, 1.044], [-4.176, 4.429, 3.132], [-2.088, 8.96, 3.132], [-4.176, 10.334, 3.132], [2.088, 3.055, 3.132], [0.0, 4.429, 3.132], [-2.088, 3.055, 3.132], [-4.176, 5.803, 5.22], [-2.088, 7.381, 5.22], [-4.176, 11.708, 5.22], [-6.264, 7.381, 5.22], [0.0, 5.803, 5.22], [2.088, 7.381, 5.22], [-4.143, 4.48, 7.259], [-4.228, 10.309, 7.282], [-0.005, 4.452, 7.316], [-2.088, 3.117, 7.239], [-2.071, 8.992, 7.34], [-6.299, 8.903, 7.359], [2.126, 7.482, 9.342], [0.103, 5.824, 9.422], [-3.916, 5.72, 9.441], [-6.331, 7.138, 9.41], [-4.253, 11.4, 9.527], [-1.933, 7.83, 9.746], [-3.49, 3.311, 10.945], [0.686, 4.493, 11.525], [-5.062, 8.992, 11.593], [-6.046, 4.826, 11.729], [-0.748, 1.815, 12.265], [-1.848, 5.78, 12.226], [-4.397, 6.644, 13.311], [-0.151, 8.973, 13.609], [-4.048, 11.113, 13.846], [-6.52, 7.542, 14.329], [-2.016, 3.671, 14.503], [1.369, 4.702, 14.549], [-0.635, 6.808, 14.754], [-3.046, 8.548, 15.156], [-4.852, 5.399, 15.749], [-0.508, 2.143, 16.022], [-1.525, 5.347, 17.169], [-5.924, 8.296, 17.582], [0.539, 8.346, 16.964], [-3.806, 11.076, 17.05], [-2.612, 8.36, 18.985], [1.483, 5.394, 19.091], [-4.668, 5.43, 18.973], [-0.559, 2.387, 19.284], [0.548, 8.362, 20.775], [-3.683, 11.52, 20.648], [-1.73, 5.56, 20.879], [-5.577, 8.402, 21.103], [-4.758, 5.373, 22.673], [-0.594, 2.394, 22.761], [-2.641, 8.334, 22.578], [1.493, 5.413, 22.539], [-1.657, 5.284, 24.522], [-5.952, 8.221, 24.841], [0.442, 8.421, 24.595], [-3.739, 11.12, 24.332]]}}], "notes_on_the_results": {"notes": ["in cell 1 the two interfaces together are rich in the semiconductor's anions, as the search could choose among a face's endings and add atoms; a real contact with fewer to draw on could have another barrier", "at electron barriers under 0.19 eV the Fermi level is inside r²SCAN's own conduction band, whose electrons may hold the barrier up", "in its cell the two crystals have mixed, so the interface isn't abrupt: the barrier there is that of the mixed layer found, and not of the contact's own crystal and face, and the interface energy includes the heat of that reaction, as far as this thin cell and short search let it go", "the search could add or remove atoms at the chemical potentials given, as if from a reservoir, and the interface energy includes what that gained; had the two crystals been their only source, with pure elements left over or the alloy's proportions shifted, the same cells would give −1.84 J/m², or less if those elements reacted in turn"]}, "run_times": ["structure search with the learned potential PET-MAD (116 atoms): 598 s on 16 vCPUs (AMD EPYC).", "r²SCAN relaxation in our DFT code (116 atoms): 461 s on 16 vCPUs (AMD EPYC).", "r²SCAN single point in our DFT code (116 atoms): 525 s on 60 vCPUs (AMD EPYC)."]}